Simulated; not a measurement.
{"material": "amorphous Al₂₉Ta₂₇Hf₂₅Si₁₉ oxide", "nominal_atomic_percent": {"Al": 9.7, "Hf": 8.36, "O": 66.56, "Si": 6.35, "Ta": 9.03}, "how_its_cells_were_made": "The learned potential PET-MAD-S 1.6 cooled 6 melts of about 98 atoms (starting temperature 4100 to 4500 K) at 90 to 99 K/ps, with its pressure corrected to DFT's, to 45% of their starting temperature, and then to 300 K in a few ps. VASP, in r²SCAN+rVV10 without spin, then relaxed each glass's atoms and volume at 0 K. Springs kept the hot anions from pairing. So fast a quench leaves more disorder than a real glass has, and the composition may really crystallise or unmix.", "cells": 6, "density": {"method": "The volume that VASP's r²SCAN+rVV10 gave after the learned potential's quench.", "known_error": "It was 4% from the measured density (root mean square) in 45 oxide glasses and dense films.", "g_per_cm3": 6.02}, "thermal_conductivity": {"method": "Calculated by the harmonic theory of Allen and Feldman, in r²SCAN+rVV10 without spin, by our plane-wave PAW DFT code. That relaxed each cell's atoms again at its volume, to 0.003 eV/Å, and found its force constants by perturbation theory, at 500 eV and Γ. They were interpolated to 4×4×4 wavevectors, with the long-ranged forces of the Born charges. A mode's diffusivity sums its couplings to the others by the heat flux, and we gave that sum's delta function a Gaussian's standard deviation of 1.2 to 1.4 meV, which is four spacings of the lower half of the modes. The modes have Bose–Einstein statistics, and the structure is frozen at every temperature. Anharmonicity, the long free paths of sound waves, any electrons' heat and a film's interfaces are left out.", "known_error": "It usually reads low, and it failed its check on films. For about 55 bulk oxide glasses at room temperature, it gave a median 0.8 of the measured value, and 0.65 to 1.1 for eight in ten. About a quarter of those were measured as diffusivities, which we multiplied by our own heat capacities. For 19 oxide and nitride films the median was 0.8 too, but that range was 0.5 to 1.6, and it predicted the changes between one laboratory's films no better than assuming none. In–Zn and In–Ga–Zn oxides read 0.45 to 0.75, and no oxide of Hf or Zr could be checked. Other temperatures are nearly unchecked, and the cold values can be much lower still, as Si₃N₄'s was at 100 K.", "numerical_tests": "In tests on three to fourteen oxide cells each, other k-points, a higher cutoff or HSE06 moved the value at 300 K by under 2%. Twice the atoms moved Al₂O₃'s by 2%, and SiO₂'s by −1 ± 8%. VASP's force constants, with our own sum, agreed within 3% in two cells.", "cautions": ["Some of these results are doubtful; see the notes after them."], "at_300_k_w_per_m_k": 0.703, "its_standard_error_over_the_cells": 0.03, "by_cell_at_300_k_w_per_m_k": {"1": 0.638, "2": 0.814, "3": 0.642, "4": 0.687, "5": 0.699, "6": 0.739}, "thermal_diffusivity_at_300_k_mm2_per_s": 0.314, "by_temperature_w_per_m_k": {"100 K": 0.345, "150 K": 0.476, "200 K": 0.574, "250 K": 0.648, "300 K": 0.703, "400 K": 0.778, "500 K": 0.822, "600 K": 0.85}, "notes_on_the_results": {"cautions": ["In cells 3 and 6, some interpolated modes away from Γ are imaginary, and are left out."]}}, "minimum_thermal_conductivity": {"method": "Cahill and Pohl's formula, for comparison, with the speeds of sound from Voigt's averages of VASP's r²SCAN+rVV10 elastic constants. For those a learned potential proposed how the ions follow a strain.", "known_error": "For about 75 oxides and nitrides, the value at 300 K was a median 1.0 times the measured one, and 0.7 to 1.6 for eight in ten. Such cells' Young's moduli average about a fifth under the measured ones, so the speeds are probably a tenth low.", "longitudinal_and_transverse_speeds_km_per_s": [4.81, 2.58], "at_300_k_w_per_m_k": 0.92, "at_high_temperature_w_per_m_k": 1.0}, "thermodynamics": {"method": "Our harmonic sums over the same r²SCAN+rVV10 modes of our DFT code, at constant volume.", "known_error": "They weren't checked against measurements. They leave out anharmonicity, expansion, the glass transition and the configurational entropy.", "heat_capacity_j_per_g_k": {"100 K": 0.145, "150 K": 0.221, "200 K": 0.283, "250 K": 0.333, "300 K": 0.372, "400 K": 0.425, "500 K": 0.458, "600 K": 0.479}, "vibrational_entropy_at_300_k_j_per_k_and_mole_of_atoms": 17.5, "zero_point_energy_mev_per_atom": 81.7}, "vibrations": {"method": "Our sums over the same harmonic r²SCAN+rVV10 modes and Allen–Feldman diffusivities of our DFT code, with the cells pooled. A participation ratio is 1 where all atoms share a mode's energy equally.", "known_error": "They weren't checked against measurements. In four cells of various glasses, VASP's wavenumbers agreed within about 5 cm⁻¹ (root mean square). So small a cell describes the lowest band poorly, and overstates a localised mode's participation ratio.", "columns": ["per cent of the modes", "their mean diffusivity in mm²/s", "per cent of the conductivity at 300 K", "their mean participation ratio at Γ", "per cent of the infrared intensity at Γ, by the Born charges of every cell"], "by_wavenumber_per_cm": {"0 to 100": [8.2, 0.572, 21.5, 0.2, 0.5], "100 to 200": [15.0, 0.343, 22.7, 0.32, 3.1], "200 to 300": [14.8, 0.312, 19.0, 0.41, 8.6], "300 to 400": [13.3, 0.287, 14.1, 0.38, 9.9], "400 to 500": [11.5, 0.223, 8.2, 0.31, 12.8], "500 to 600": [10.0, 0.212, 5.7, 0.26, 13.5], "600 to 700": [7.7, 0.202, 3.4, 0.22, 14.4], "700 to 800": [6.0, 0.233, 2.4, 0.19, 11.4], "800 to 900": [5.3, 0.239, 1.7, 0.16, 11.3], "900 to 1000": [4.3, 0.198, 0.9, 0.12, 7.0], "1000 to 1100": [3.0, 0.143, 0.3, 0.08, 5.4], "1100 to 1200": [0.8, 0.095, 0.0, 0.04, 1.8], "1200 to 1300": [0.1, 0.044, 0.0, 0.02, 0.2]}}, "dielectric_response": {"method": "Perturbation theory in r²SCAN+rVV10 by our DFT code, on a shifted 2×2×2 mesh, with the ions' part from the harmonic modes at Γ. One soft mode can dominate that part in a cell, so these are medians over every cell.", "known_error": "These weren't themselves checked against measurements. In 356 oxide cells both constants were a median 2% above those of a method in VASP, whose static constant erred by about 25% against measured oxides. That one was 1.6 to 1.8 times too high for five of nine films with much La or Zr, and only 0.4 to 0.6 of the four highest measured constants, those of Nb₂O₅, SrTa₂O₆, LaLuO₃ and a bismuth borate.", "electronic_dielectric_constant": 3.49, "static_dielectric_constant": 12.0, "mean_born_charges_e": {"Al": 3.01, "Hf": 4.76, "O": -2.12, "Si": 3.54, "Ta": 5.38}}, "run_times": ["r²SCAN+rVV10 relaxation, perturbation theory with a field and Allen–Feldman sums in our DFT code, 6 runs (96 to 104 atoms): 487 to 574 s each on 16 vCPUs (AMD EPYC)."]}